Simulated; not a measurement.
{"formula": "AgAu4Sb", "space_group": "Cmmm", "property": "Bader charges", "method": {"name": "r²SCAN, with Bader's analysis of the density", "program": "our DFT code", "known_error": "In our tests on over 100 crystals, our DFT code's and VASP's mean charges of an element differed by 0.01 e in the median, and by about 0.3 e at most, in perchlorates, where our DFT code's match a calculation with all the electrons."}, "notes": ["A Bader charge is not an oxidation state: in a salt it's usually smaller, and in an alloy it also counts how the atoms share the space.", "Our own script averages the atoms' charges, and gives any maximum of the density on a bond between two like atoms of a non-metal or metalloid to those atoms.", "Electrons between the atoms, as in an electride, count as an atom's unless the density has a maximum there.", "The values leave out spin–orbit coupling."], "values": {"mean_charges_e": {"Ag": 0.26, "Au": -0.23, "Sb": 0.67}, "mean_basin_volumes_Å3": {"Ag": 16.2, "Au": 19.5, "Sb": 18.9}}, "structure": {"cell": {"a": 5.048, "b": 8.946, "c": 5.015}, "sites": [["Ag", "2a", 0, 0, 0], ["Au", "4i", 0, 0.3281, 0], ["Au", "4j", 0, 0.1642, 0.5], ["Sb", "2c", 0.5, 0, 0.5]], "relaxed_in": "r²SCAN", "starting_structure": "a calculated one from the Alexandria database"}, "ground_state": {"method": "r²SCAN", "program": "our DFT code", "energy_above_hull_meV_per_atom": 105, "magnetic_order": "none"}, "run_times": {"this_property": ["Our DFT code, r²SCAN single point with Bader charges (6 atoms, 800 k-points): 26 s on 4 vCPUs (AMD EPYC)."]}}